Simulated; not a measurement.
{"formula": "C28H20N2", "space_group": "P-1", "property": "spin–orbit splittings at the band edges", "method": {"name": "r²SCAN with spin–orbit coupling", "program": "dft", "known_error": "In our tests on 11 semiconductors with no atom heavier than tellurium, r²SCAN's split-off energies were typically 5% under the measured ones (in Carrier and Wei, arXiv:cond-mat/0403409), while its gaps are usually too narrow, and its spin splittings have had only one test against measurement (Sakano et al., arXiv:1205.3005)."}, "notes": ["The bands, and so the gap, were made self-consistent with spin–orbit coupling, with no atom moved.", "The crystal has an inversion, which with time reversal keeps every level twofold, so no band's spins are split.", "Coordinates of k are in the reciprocal axes of the conventional cell."], "caution": "The crystal's structure or ground state is in some doubt; see the notes after the results.", "structure": {"cell": {"a": 6.746, "b": 8.821, "c": 9.249, "alpha": 67.18, "beta": 68.7, "gamma": 75.74}, "sites": [["C", "2i", 0.0302, 0.0559, 0.263], ["C", "2i", 0.0402, 0.6671, 0.9246], ["C", "2i", 0.0688, 0.838, 0.8509], ["C", "2i", 0.0957, 0.394, 0.1245], ["C", "2i", 0.1335, 0.562, 0.0494], ["C", "2i", 0.169, 0.1146, 0.3074], ["C", "2i", 0.1994, 0.2782, 0.2406], ["C", "2i", 0.2432, 0.6176, 0.2519], ["C", "2i", 0.2679, 0.6303, 0.0968], ["C", "2i", 0.3222, 0.6685, 0.4681], ["C", "2i", 0.3096, 0.2063, 0.7382], ["C", "2i", 0.3768, 0.6808, 0.3033], ["C", "2i", 0.4564, 0.7195, 0.5193], ["C", "2i", 0.4344, 0.2505, 0.8023], ["H", "2i", 0.0011, 0.9272, 0.3199], ["H", "2i", 0.112, 0.5552, 0.3507], ["H", "2i", 0.1711, 0.8848, 0.887], ["H", "2i", 0.1782, 0.6166, 0.5567], ["H", "2i", 0.1587, 0.1592, 0.8184], ["H", "2i", 0.251, 0.0306, 0.3953], ["H", "2i", 0.3048, 0.3209, 0.277], ["H", "2i", 0.3918, 0.7006, -0.0028], ["H", "2i", 0.3811, 0.235, 0.932], ["H", "2i", 0.414, 0.7092, 0.6475], ["N", "2i", 0.3595, 0.2206, 0.5798]], "relaxed_in": "r²SCAN+rVV10", "starting_structure": "a measured one from the Crystallography Open Database"}, "values": {"r²SCAN_gap_without_the_coupling_eV": 1.73, "r²SCAN_gap_with_the_coupling_eV": 1.73, "valence_top_at": "zone-boundary point k = (0.5, 0.5, 0)", "conduction_bottom_at": "zone-boundary point k = (0.5, 0, 0.5)", "valence_spin_splitting_meV": 0, "valence_spin_splitting_coefficient_α_eV_Å": 0, "conduction_spin_splitting_meV": 0, "conduction_spin_splitting_coefficient_α_eV_Å": 0}, "ground_state": {"method": "r²SCAN+rVV10", "program": "dft", "energy_above_hull_meV_per_atom": 199, "magnetic_order": "none"}, "notes_on_the_results": {"notes": ["Without the coupling, neither edge is a threefold level that lies clear of the other bands, so no split-off energy is given.", "The remaining notes are on the crystal's structure and ground state.", "Its volume ends 7% smaller than in the measured structure from which it began. The calculation leaves out thermal and zero-point expansion.", "In our tests on crystals of molecules, so narrow a gap in r²SCAN+rVV10 was typically 25 to 40% narrower than HSE06's, which may itself be too narrow."]}, "run_times": {"this_property": ["r²SCAN single point, 2 runs (50 atoms): 7 s (24 k-points) and 17 s (96 k-points) on 16 vCPUs (AMD EPYC).", "r²SCAN single point with band energies, 2 runs (50 atoms, 24 k-points): 14 s (bands at 44 k-points) and 19 s (bands at 94 k-points) on 16 vCPUs (AMD EPYC).", "r²SCAN+SOC single point with band energies (50 atoms, 24 k-points, with a search for the band edges over many further k-points): 19 s on 16 vCPUs (AMD EPYC).", "Together these used 20 vCPU-minutes."]}}